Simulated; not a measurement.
{"material": "amorphous Ta₅₂Ge₂₆Ti₂₂ oxide", "nominal_atomic_percent": {"Ge": 7.98, "O": 69.33, "Ta": 15.95, "Ti": 6.75}, "how_its_cells_were_made": "The learned potential PET-MAD-S 1.6 cooled 6 melts of about 100 atoms (starting temperature 3600 to 4300 K) at 79 to 94 K/ps, with its pressure corrected to DFT's, to 45% of their starting temperature, and then to 300 K in a few ps. VASP, in r²SCAN+rVV10 without spin, then relaxed each glass's atoms and volume at 0 K. Springs kept the hot anions from pairing. So fast a quench leaves more disorder than a real glass has, and the composition may really crystallise or unmix.", "cells": 6, "density": {"method": "The volume that VASP's r²SCAN+rVV10 gave after the learned potential's quench.", "known_error": "It was 4% from the measured density (root mean square) in 45 oxide glasses and dense films.", "g_per_cm3": 6.02}, "thermal_conductivity": {"method": "Calculated by the harmonic theory of Allen and Feldman, in r²SCAN+rVV10 without spin, by our plane-wave PAW DFT code. That relaxed each cell's atoms again at its volume, to 0.003 eV/Å, and found its force constants by perturbation theory, at 500 eV and Γ. They were interpolated to 4×4×4 wavevectors, with the long-ranged forces of the Born charges. A mode's diffusivity sums its couplings to the others by the heat flux, and we gave that sum's delta function a Gaussian's standard deviation of 1.1 to 1.2 meV, which is four spacings of the lower half of the modes. The modes have Bose–Einstein statistics, and the structure is frozen at every temperature. Anharmonicity, the long free paths of sound waves, any electrons' heat and a film's interfaces are left out.", "known_error": "It usually reads low, and it failed its check on films. For about 55 bulk oxide glasses at room temperature, it gave a median 0.8 of the measured value, and 0.65 to 1.1 for eight in ten. About a quarter of those were measured as diffusivities, which we multiplied by our own heat capacities. For 19 oxide and nitride films the median was 0.8 too, but that range was 0.5 to 1.6, and it predicted the changes between one laboratory's films no better than assuming none. In–Zn and In–Ga–Zn oxides read 0.45 to 0.75, and no oxide of Hf or Zr could be checked. Other temperatures are nearly unchecked, and the cold values can be much lower still, as Si₃N₄'s was at 100 K.", "numerical_tests": "In tests on three to fourteen oxide cells each, other k-points, a higher cutoff or HSE06 moved the value at 300 K by under 2%. Twice the atoms moved Al₂O₃'s by 2%, and SiO₂'s by −1 ± 8%. VASP's force constants, with our own sum, agreed within 3% in two cells.", "cautions": ["Some of these results are doubtful; see the notes after them."], "at_300_k_w_per_m_k": 0.697, "its_standard_error_over_the_cells": 0.04, "by_cell_at_300_k_w_per_m_k": {"1": 0.599, "2": 0.691, "3": 0.814, "4": 0.578, "5": 0.731, "6": 0.767}, "thermal_diffusivity_at_300_k_mm2_per_s": 0.312, "by_temperature_w_per_m_k": {"100 K": 0.362, "150 K": 0.489, "200 K": 0.58, "250 K": 0.646, "300 K": 0.697, "400 K": 0.764, "500 K": 0.804, "600 K": 0.829}, "notes_on_the_results": {"cautions": ["In cell 6, some interpolated modes away from Γ are imaginary, and are left out."]}}, "minimum_thermal_conductivity": {"method": "Cahill and Pohl's formula, for comparison, with the speeds of sound from Voigt's averages of VASP's r²SCAN+rVV10 elastic constants. For those a learned potential proposed how the ions follow a strain.", "known_error": "For about 75 oxides and nitrides, the value at 300 K was a median 1.0 times the measured one, and 0.7 to 1.6 for eight in ten. Such cells' Young's moduli average about a fifth under the measured ones, so the speeds are probably a tenth low.", "longitudinal_and_transverse_speeds_km_per_s": [4.18, 2.4], "at_300_k_w_per_m_k": 0.82, "at_high_temperature_w_per_m_k": 0.88}, "thermodynamics": {"method": "Our harmonic sums over the same r²SCAN+rVV10 modes of our DFT code, at constant volume.", "known_error": "They weren't checked against measurements. They leave out anharmonicity, expansion, the glass transition and the configurational entropy.", "heat_capacity_j_per_g_k": {"100 K": 0.155, "150 K": 0.23, "200 K": 0.289, "250 K": 0.335, "300 K": 0.369, "400 K": 0.416, "500 K": 0.444, "600 K": 0.461}, "vibrational_entropy_at_300_k_j_per_k_and_mole_of_atoms": 19.4, "zero_point_energy_mev_per_atom": 74.5}, "vibrations": {"method": "Our sums over the same harmonic r²SCAN+rVV10 modes and Allen–Feldman diffusivities of our DFT code, with the cells pooled. A participation ratio is 1 where all atoms share a mode's energy equally.", "known_error": "They weren't checked against measurements. In four cells of various glasses, VASP's wavenumbers agreed within about 5 cm⁻¹ (root mean square). So small a cell describes the lowest band poorly, and overstates a localised mode's participation ratio.", "columns": ["per cent of the modes", "their mean diffusivity in mm²/s", "per cent of the conductivity at 300 K", "their mean participation ratio at Γ", "per cent of the infrared intensity at Γ, by the Born charges of every cell"], "by_wavenumber_per_cm": {"0 to 100": [9.9, 0.53, 23.0, 0.26, 0.6], "100 to 200": [16.7, 0.352, 24.9, 0.38, 3.3], "200 to 300": [16.8, 0.309, 20.4, 0.42, 11.5], "300 to 400": [13.5, 0.264, 12.6, 0.37, 11.6], "400 to 500": [11.4, 0.189, 6.7, 0.26, 12.1], "500 to 600": [8.7, 0.166, 3.8, 0.19, 13.8], "600 to 700": [6.5, 0.226, 3.1, 0.18, 21.7], "700 to 800": [6.3, 0.252, 2.6, 0.19, 15.6], "800 to 900": [4.7, 0.323, 2.0, 0.2, 6.1], "900 to 1000": [4.6, 0.211, 1.0, 0.14, 3.3], "1000 to 1100": [0.8, 0.047, 0.0, 0.04, 0.5]}}, "dielectric_response": {"method": "Perturbation theory in r²SCAN+rVV10 by our DFT code, on a shifted 2×2×2 mesh, with the ions' part from the harmonic modes at Γ. One soft mode can dominate that part in a cell, so these are medians over every cell.", "known_error": "These weren't themselves checked against measurements. In 356 oxide cells both constants were a median 2% above those of a method in VASP, whose static constant erred by about 25% against measured oxides. That one was 1.6 to 1.8 times too high for five of nine films with much La or Zr, and only 0.4 to 0.6 of the four highest measured constants, those of Nb₂O₅, SrTa₂O₆, LaLuO₃ and a bismuth borate.", "electronic_dielectric_constant": 4.15, "static_dielectric_constant": 17.1, "mean_born_charges_e": {"Ge": 4.0, "O": -2.35, "Ta": 6.07, "Ti": 4.92}}, "run_times": ["r²SCAN+rVV10 relaxation, perturbation theory with a field and Allen–Feldman sums in our DFT code, 6 runs (98 to 101 atoms): 546 to 838 s each on 16 vCPUs (AMD EPYC)."]}